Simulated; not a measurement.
{"formula": "La3Y", "space_group": "Cmmm", "property": "Bader charges", "method": {"name": "r²SCAN, with Bader's analysis of the density", "program": "our DFT code", "known_error": "In our tests on over 100 crystals, our DFT code's and VASP's mean charges of an element differed by 0.01 e in the median, and by about 0.3 e at most, in perchlorates, where our DFT code's match a calculation with all the electrons."}, "notes": ["Sites are numbered by element in the order of the structure's list, and are given only where an element's atoms differ by 0.05 e or more.", "A Bader charge is not an oxidation state: in a salt it's usually smaller, and in an alloy it also counts how the atoms share the space.", "Our own script averages the atoms' charges, and gives any maximum of the density on a bond between two like atoms of a non-metal or metalloid to those atoms.", "Electrons between the atoms, as in an electride, count as an atom's unless the density has a maximum there."], "caution": "The crystal's structure or ground state is in some doubt; see the notes after the results.", "values": {"mean_charges_e": {"La": -0.02, "Y": 0.06}, "charges_of_unlike_sites_e": {"La1": -0.06, "La2": 0.0}, "mean_basin_volumes_Å3": {"La": 36.9, "Y": 33.7}}, "structure": {"cell": {"a": 7.382, "b": 10.461, "c": 3.737}, "sites": [["La", "2a", 0, 0, 0], ["La", "4f", 0.25, 0.25, 0.5], ["Y", "2b", 0.5, 0, 0]], "relaxed_in": "r²SCAN", "starting_structure": "a calculated one from the Alexandria database"}, "ground_state": {"method": "r²SCAN", "program": "our DFT code", "energy_above_hull_meV_per_atom": 23, "magnetic_order": "none"}, "notes_on_the_results": {"notes": ["The remaining notes are on the crystal's structure and ground state.", "Another structure of this formula, one built by analogy with a form of Nd₃Y, in space group P-6m2, lies 17 meV per atom below the crystal."]}, "run_times": {"this_property": ["Our DFT code, r²SCAN single point with Bader charges (4 atoms, 1,458 k-points): 34 s on 4 vCPUs (AMD EPYC)."]}}